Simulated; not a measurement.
{"formula": "Au3F8", "space_group": "P2_1/c", "property": "orbital make-up of the electronic states", "method": {"name": "r²SCAN+rVV10, with Löwdin's projections of the states", "program": "our DFT code", "known_error": "In our tests on 61 crystals, our DFT code and VASP agreed within 0.05 eV on a centre and 1 point on a share nine times in ten, but another choice of orbitals often changes a share by 10 to 60% of itself, and typically moves a centre by 0.1 eV, or by 0.3 for an early metal's d and 0.7 for a metal's p."}, "notes": ["Our DFT code projects the states on free atoms' orbitals, made orthogonal by Löwdin's method, and our own script averages over energy, so counts and shares are approximate.", "A shell's centre is the mean energy of the middle 80% of its filled states, over all its element's atoms, and its marks are the means around their 10% and 90% points. Its count includes its share of the bonds, so a formally empty shell has one too.", "What a shell has below the lowest energy that is counted, as in the 2s bands of N, O and F, is left out, so its count can be short.", "Energies are from the valence-band top, and states are counted down to −12 eV. A shell may have gaps between its marks, so its centre is a mean and needn't be a level. Weight in a distant band can pull a mark far out, and the centre too.", "The shares of the highest filled and the lowest empty state are means over any states that are degenerate with them. Those within 0.3 eV can differ, since a flatter band nearby can outweigh that state.", "The rest of the states lies in shells that aren't named, such as most elements' outer s, or in no orbital, as between the atoms. Most metals' empty p shells aren't projected on, so their neighbours' counts and shares take in part of that weight.", "These states are calculated without spin–orbit coupling, which would split Au 5d.", "The remaining notes are on the crystal's structure and ground state.", "Without a U, the gap in r²SCAN+rVV10 of a compound with moments on an open d shell can be several times too narrow.", "r²SCAN+rVV10 can choose the wrong magnetic order, or give one to a crystal that really has none."], "caution": "The crystal's structure or ground state is in some doubt; see the notes after the results.", "structure": {"cell": {"a": 5.117, "b": 10.645, "c": 7.63, "beta": 132.19}, "sites": [["Au", "2a", 0, 0, 0], ["Au", "4e", 0.1346, 0.1805, 0.4523], ["F", "4e", 0.0545, 0.6553, 0.7052], ["F", "4e", 0.1832, 0.5976, 0.3599], ["F", "4e", 0.3384, 0.0223, 0.6067], ["F", "4e", 0.4178, 0.2306, 0.2468]], "relaxed_in": "r²SCAN+rVV10", "starting_structure": "a measured one from the Crystallography Open Database"}, "values": {"filled_shells": {"Au 5d": {"electrons_per_atom": 8.8, "centre_eV": -2.92, "lower_mark_eV": -6.5, "upper_mark_eV": -0.9}, "F 2p": {"electrons_per_atom": 5.5, "centre_eV": -3.85, "lower_mark_eV": -6.6, "upper_mark_eV": -1.2}}, "shares_within_0.3_eV_of_the_valence_band_top_percent": {"Au 5d": 56, "F 2p": 41, "the rest": 3}, "shares_within_0.3_eV_of_the_conduction_band_bottom_percent": {"Au 5d": 64, "F 2p": 32, "the rest": 4}, "shares_of_the_highest_filled_state_percent": {"Au 5d": 55, "F 2p": 42, "the rest": 3}, "shares_of_the_lowest_empty_state_percent": {"Au 5d": 64, "F 2p": 31, "the rest": 5}, "other_spins_edge_below_the_valence_band_top_eV": 0.22, "other_spins_edge_above_the_conduction_band_bottom_eV": 0.68, "top_and_bottom_have_opposite_spins": true}, "ground_state": {"method": "r²SCAN+rVV10", "program": "our DFT code", "energy_above_hull_meV_per_atom": 0, "magnetic_order": "ferromagnetic", "kind_of_order_is_decided_in_this_method": false}, "notes_on_the_results": {"notes": ["The remaining notes are on the crystal's structure and ground state.", "The magnetic order is undecided, since the lowest states are too close to rank with confidence.", "The gap depends on the order: in r²SCAN+rVV10 and on the same k-points, another state, with opposed spins and no net moment, has a gap that is 0.07 eV wider."]}, "run_times": {"this_property": ["Our DFT code, r²SCAN+rVV10 single point with density of states (22 atoms, 75 k-points, 660-point k-mesh for the density of states, spin-polarised): 90 s on 16 vCPUs (AMD EPYC)."]}}